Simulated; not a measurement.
{"step": "Al(acac)* → Al* + acac*", "abbreviations": {"acac": "acetylacetonate, C5H7O2"}, "face": "Rh(211)", "about": "Part of a network of reactions for the thermal atomic layer deposition of Rh on itself. The slab was cut from the crystal at rev-vdW-DF2's lattice (a = 3.811 Å), and is 8.4 Å thick, with its lowest 50% of atoms held. It has (111) terraces three atoms wide, between (100) steps. In rev-vdW-DF2's tests of this slab with Cl, CO and an adatom, a finer k-mesh than the energies' moved an energy of adsorption by up to 0.02 eV (1.3%), a wider cell (where the site was the same) by 0.006 eV (0.4%), and more held layers by 0.03 eV (1.7%), where the percentages are of those energies' mean size. The clean slab has no moment in rev-vdW-DF2, but r²SCAN+rVV10 has a magnetic state that is 2 meV an atom lower, which isn't used.", "method": "Plane-wave PAW DFT in our DFT code. rev-vdW-DF2 made the structures and vibrations, from starts that learned potentials proposed, and r²SCAN+rVV10, optB88-vdW and RPBE are single points on those structures. optB88-vdW is close kin to rev-vdW-DF2, so their agreement shows little, and RPBE has no dispersion, so it binds large fragments too weakly. A star marks what is adsorbed. Each fragment is alone in its cell on a clean face, where a film that grows is crowded and rough. Energies are electronic, with no zero-point energy unless they say so. The slab is Rh72, with its lowest 36 atoms held, in a cell of 1.07 nm² by 25 Å, with a dipole correction. Its k-mesh is 2×2 shifted for structures and 3×3 for energies, which are extrapolated from a Gaussian smearing of 0.2 eV. Each energy had a search for lower electronic states. rev-vdW-DF2's also tested for a magnet, and the other methods have spin only where it found one. Wavenumbers are with the slab held still, so by the reduced mass the stretch of a bond to one of its atoms is too low, by up to about half where that atom is much the lighter. Reactants and products are each at their lowest found, and apart, from runs that aren't among those timed here. Atoms count as bonded within 1.22 times the sum of their covalent radii plus 0.1 Å, and hollows of different stacking aren't told apart.", "search": "The learned potential PET-MAD began 32 scans, and refined the lowest, which it also tried at 24 other places. Another learned potential climbed from 32 copies of the lowest tops. DFT tried 1 of the lowest paths, and a lower one may exist. Moves between sites and conformers are taken to be faster than the step. One calculator jumped between all these structures, which is the likely cause of any warning on its trajectory's energy.", "known_errors": ["Against 15 barriers of small molecules on Ru, Rh, Ir and NiAl, derived from measurements (three are those of functionals that match molecular beams, one of them RPBE), the mean absolute error was 0.41 eV (46% of the mean size) in rev-vdW-DF2, 0.50 (55%) in r²SCAN+rVV10, 0.35 (39%) in optB88-vdW and 0.16 (18%) in RPBE. On average rev-vdW-DF2 put the 7 from the gas 0.56 eV (77%) too low, the 5 splittings on the surface 0.29 eV (31%) too low and the 3 recombinations 0.28 eV (22%) too high. In rev-vdW-DF2, 29 differences between them of over 0.2 eV (0.87 on average) were 58% off, and 86% had the right sign. So rev-vdW-DF2 missed our pass mark (0.2 eV and 25%, with differences under 50% off and 85% right in sign). RPBE met it. Trends between faces are barely tested. No measured case had a halogen, a precursor or a large ligand, or was on Mo or a silicide.", "In all 26 whole reactions that were checked against tabulated enthalpies (of metal halides, carbonyls and RuO₄), all four methods put the way from the gaseous precursor to the film too far uphill, by a mean 1.6 to 1.9 eV a molecule (47% to 57% of the mean size). Their spread doesn't show this error, and how it's shared among the steps is unknown.", "A random 162 steps were searched again on PET-MAD alone, about three times as hard and from another seed. In rev-vdW-DF2 its top was over 0.1 eV lower (about 14% of a typical barrier) in 24, and that much higher in 11. Only 10 of the lower ones were converged saddles that lead to the products, and those were at most 0.5 eV lower.", "As a test of the program alone, VASP made r²SCAN+rVV10 single points on the same structures for 1099 steps of smaller fragments without spin. Its barriers differed from our DFT code's by a mean 0.004 eV (0.6% of their mean size), and by at most 0.03."], "outcome": "The top is a saddle that was converged on DFT's forces, with a negative curvature along its mode. DFT relaxations from its two sides gave the structures before and after it. Those could stop at 0.05 eV/Å, so either may be a shelf and no true minimum.", "top_above_the_reactants_eV": {"rev-vdW-DF2": 1.68, "r²SCAN+rVV10": 1.75, "optB88-vdW": 1.7, "RPBE": 1.82, "range": "0.14 eV, 8% of their mean size (0.07 eV without RPBE)"}, "reaction_energy_eV": {"rev-vdW-DF2": 0.81, "r²SCAN+rVV10": 0.83, "optB88-vdW": 0.82, "RPBE": 0.76, "range": "0.07 eV, 9% of their mean size (0.02 eV without RPBE)", "signs": "agree"}, "rates": {"about": "By transition-state theory, at kT/h over the highest in free energy of the top and the two sides, with no tunnelling, diffusion or count of equivalent paths. Where two fragments meet, a constant is per site, and is to be multiplied by both coverages. The adsorbate's atoms vibrate harmonically on a rigid slab, with imaginary modes and those under 50 cm⁻¹ raised to that, which understates the entropy of what is loosely bound.", "°C": [200, 300, 400], "forward": {"rev-vdW-DF2_zero_point_change_to_the_top_eV": -0.02, "rev-vdW-DF2_prefactor_over_the_top_at_300_°C_per_s": "1.1e+13", "log10_rate_constant_per_s": {"rev-vdW-DF2": [-4.7, -1.6, 0.7], "r²SCAN+rVV10": [-5.4, -2.1, 0.2], "optB88-vdW": [-4.9, -1.7, 0.5], "RPBE": [-6.1, -2.7, -0.4], "range": [1.4, 1.1, 1.1], "range_without_RPBE": [0.7, 0.5, 0.5]}}, "backward": {"rev-vdW-DF2_zero_point_change_to_the_top_eV": -0.02, "rev-vdW-DF2_prefactor_over_the_top_at_300_°C_per_s": "1.8e+12", "log10_rate_constant_per_s": {"rev-vdW-DF2": [3.1, 4.7, 5.9], "r²SCAN+rVV10": [2.7, 4.3, 5.5], "optB88-vdW": [3.1, 4.7, 5.8], "RPBE": [1.3, 3.2, 4.5], "range": [1.8, 1.5, 1.4], "range_without_RPBE": [0.4, 0.4, 0.4]}}}, "in_rev-vdW-DF2": {"apart": {"Al(acac)*": "Al to 5 Rh; C to 1 Rh (×3); O to 1 Rh", "Al*": "Al to 5 Rh", "acac*": "O to 1 Rh (×2); C to 1 Rh (×2)"}, "along_the_path": {"before": {"eV_against_the_top_on_the_structures_mesh": -1.31, "parting_Al1–O15_Å": 1.77, "bonded": "Al to 5 Rh; O to 1 Rh; C to 1 Rh (×2)"}, "top": {"eV_against_the_top_on_the_structures_mesh": 0.0, "parting_Al1–O15_Å": 2.43, "bonded": "Al to 5 Rh; O to 1 Rh (×2); C to 1 Rh (×2)"}, "after": {"eV_against_the_top_on_the_structures_mesh": -0.3, "parting_Al1–O15_Å": 3.63, "bonded": "Al to 5 Rh; O to 1 Rh (×2); C to 1 Rh"}}, "at_the_top": {"bonds_to_the_slab_Å": {"Al1–Rh(s)": [2.49, 2.49, 2.55, 2.56, 2.61], "O7–Rh(s)": [2.09], "C8–Rh(s)": [2.25], "C10–Rh(s)": [2.14], "O15–Rh(s)": [2.17]}, "own_bonds_Å": {"C2–C6": 1.5, "C6–O7": 1.29, "C6–C8": 1.44, "C8–C10": 1.49, "C10–C11": 1.51, "C10–O15": 1.32}, "bader_charge_e": 0.86, "bader_charges_e": {"Al1": 1.55, "C2": 0.01, "C6": 0.74, "O7": -1.07, "C8": -0.11, "C10": 0.61, "C11": 0.02, "O15": -1.09}, "work_function_eV": {"clean": 5.15, "with_it": 4.55}, "d_band_centre_of_the_bonded_atoms_when_clean_eV": -1.78, "largest_move_of_a_slab_atom_Å": 0.2, "wavenumbers_cm-1": "65i 56 80 97 156 162 195 204 210 218 255 263 267 288 356 390 458 499 572 609 794 860 885 952 978 984 988 1123 1176 1267 1336 1338 1356 1394 1402 1405 1414 1420 2906 2916 2964 2975 3007 3019 3038", "structure_Å": "Al1 0.00 0.00 0.63; C2 -1.97 -5.19 2.37; H3 -1.21 -5.85 1.92; H4 -2.97 -5.55 2.11; H5 -1.85 -5.22 3.47; C6 -1.76 -3.76 1.93; O7 -0.55 -3.32 1.93; C8 -2.89 -2.91 1.69; H9 -3.86 -3.37 1.90; C10 -2.87 -1.45 1.99; C11 -4.09 -0.89 2.69; H12 -4.02 -1.13 3.77; H13 -5.02 -1.32 2.30; H14 -4.12 0.21 2.59; O15 -1.76 -0.74 2.13; Rh(s) 1.17 -0.75 -1.43; Rh(s) -0.98 1.02 -1.43; Rh(s) 1.45 1.79 -0.60; Rh(s) -2.41 -0.65 0.06; Rh(s) -0.18 -2.48 0.05; Rh(s) -2.70 -3.28 -0.52"}}, "run_times": ["a search for a fragment's poses with the learned potential PET-MAD (87 atoms): 831 s on 16 vCPUs (AMD EPYC).", "a search for a step's saddles with the learned potential PET-MAD (87 atoms): 2,336 s on 16 vCPUs (AMD EPYC).", "rev-vdW-DF2 search for a saddle and its ends in our DFT code, with the learned potential PET-MAD choosing the steps (87 atoms): 450 s on 16 vCPUs (AMD EPYC).", "rev-vdW-DF2 relaxation of a slab in our DFT code (72 atoms): 34 s on 16 vCPUs (AMD EPYC).", "rev-vdW-DF2 single point on a slab in our DFT code, with a search for lower electronic states, 3 runs (72 to 87 atoms): 25 to 363 s each on 16 vCPUs (AMD EPYC).", "r²SCAN+rVV10 single point on a slab in our DFT code, with a search for lower electronic states, 2 runs (72 to 87 atoms): 122 to 334 s each on 16 vCPUs (AMD EPYC, Intel Xeon).", "optB88-vdW single point on a slab in our DFT code, with a search for lower electronic states, 2 runs (72 to 87 atoms): 38 to 145 s each on 16 vCPUs (AMD EPYC, Intel Xeon).", "RPBE single point on a slab in our DFT code, with a search for lower electronic states, 2 runs (72 to 87 atoms): 29 to 45 s each on 16 vCPUs (AMD EPYC).", "searches for saddles and their ends with a learned potential, and not DFT (87 atoms): 38 s on one shared H100.", "rev-vdW-DF2 force constants of an adsorbate by finite differences in our DFT code, 3 runs (87 atoms): 533 to 1,010 s each on 16 vCPUs (AMD EPYC, Intel Xeon)."]}